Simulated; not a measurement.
{"formula": "GdRu2", "space_group": "P6_3/mmc", "property": "magnetic ground state among collinear orders", "method": {"name": "r²SCAN", "program": "dft", "known_error": "On compounds whose moments are Gd's in our tests, it told rightly whether a magnet has a net moment or is an antiferromagnet in 74 of 88, and gave a net moment to 14 of the 68 antiferromagnets. Its competing phases and elements may have used one too. Put on one zero, their energies agreed within 0.13 meV per atom in nine of ten, but about one magnetic run in fifty ended in another state."}, "notes": ["The moments are spins alone, and a site's is that within a sphere whose radius is about 0.4 of its atom's shortest bond.", "A label such as Ru1 counts that element's sites, in the structure's order.", "The polarisation is averaged over about 0.1 eV.", "r²SCAN can give a metal moments that are too large, or that the real one lacks, and can choose the wrong order."], "caution": "Some of these results are doubtful; see the notes after them.", "structure": {"cell": {"a": 5.271, "c": 8.928}, "sites": [["Gd", "4f", "1/3", "2/3", 0.0665], ["Ru", "2a", 0, 0, 0], ["Ru", "6h", 0.83, 0.66, 0.25]], "relaxed_in": "r²SCAN", "starting_structure": "a calculated one from the Open Quantum Materials Database"}, "values": {"magnetic_order": "ferrimagnetic", "kind_of_order_is_decided_in_this_method": true, "net_moment_μB_per_formula_unit": 6.24, "magnetisation_T": 1.36, "site_moments_μB": {"Gd": 7.18, "Ru1": -0.36, "Ru2": -0.66}, "spin_polarisation_at_fermi_level_percent": 7, "list_of_orders": [{"order": "the ground state's order (spins opposed in none of the Ru1–Ru2 pairs at 2.72 Å, none of the Ru1–Ru1 pairs at 4.46 Å, none of the Ru2–Ru2 pairs at 4.73 Å, none of the Gd–Gd pairs at 3.27 Å and all of the Gd–Ru1 pairs at 3.10 Å)", "energy_meV_per_magnetic_atom": 0}, {"order": "spins opposed in all of the Ru2–Ru2 pairs at 4.73 Å and 3/4 of the Gd–Gd pairs at 3.27 Å (0.6 μB on only 3/4 of the Ru)", "energy_meV_per_magnetic_atom": 7.7}, {"order": "spins opposed in half of the Ru1–Ru2 pairs at 2.72 Å, all of the Ru2–Ru2 pairs at 4.73 Å, half of the Gd–Gd pairs at 3.27 Å and all of the Gd–Ru1 pairs at 3.10 Å (0.2 to 0.6 μB on only 7/8 of the Ru)", "energy_meV_per_magnetic_atom": 11.8}]}, "measured": ["Measured: saturation moment per atom 2.12 μB (C14).", "Measured: saturation moment per atom 2.1 μB (MgZn2 type, 0 K)."], "ground_state": {"method": "r²SCAN", "program": "dft", "energy_above_hull_meV_per_atom": 0}, "notes_on_the_results": {"notes": ["By their coarse meshes of k-points, the list's energies can be several meV off.", "Learned potentials relaxed some other structures of this formula and put them higher, and DFT didn't calculate them, so one may still be lower.", "Spins are parallel out to 2.69 Å, and opposed in all of the Gd–Ru2 pairs at 3.10 Å and in all at 3.19 Å. That leaves out the Ru atoms with smaller moments.", "This is the lowest state found from 47 collinear starts. The list's distances and energies, per magnetic atom, are from rougher runs with fewer k-points, on the structure relaxed from parallel spins. Some spins of a parallel start turned over by themselves, so there is no relaxed parallel state to compare with. The list leaves out further states, from +11.9 up. The atoms that count as magnetic here are all of the Gd and 3/4 of the Ru."]}}